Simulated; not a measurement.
{"reaction": "[Ti(H₂O)₆]³⁺ + NO₃⁻ ⇌ [Ti(NO₃)(H₂O)₅]²⁺ + H₂O", "what": "Binding of NO₃⁻, to give Ti(III) with 1 × nitrate, at a net charge of +2", "ligand": {"name": "nitrate", "as_a_neutral_molecule": "HNO₃", "SMILES_without_its_movable_protons,_and_with_its_donors_numbered": "[O-:1][N+]([O-:2])=[O:3]"}, "about": "An equilibrium in water at 25 °C and infinite dilution, of the sort that decides what wet etches, cleans and polishes dissolve and keep in solution. A complex here has one central atom, and is given in its lowest form found, with whatever number of bound waters that has. Ions and ligands are crossed to fill series, so many of these species would really precipitate, polymerise or react further, or form too slowly to be seen, and none of that is considered.", "series": ["Binding of NO₃⁻, to give M(III) with 1 × nitrate, at a net charge of +2", "Binding of L, with a charge of −1, to give Ti(III) with 1 × L, at a net charge of +2", "Binding of NO₃⁻, to give Ti(III) with n × nitrate, at a net charge of +3 − n"], "method": {"solvent": "There are two models of the water, both inside a continuum. The fuller one gives each solute 12 explicit outer waters, beyond any that are bound to its centre. The other has no outer waters. The continuum has no hydrogen bonds, and hydrates small or highly charged ions too weakly, so without outer waters a reaction that neutralises charge is often too favourable by many powers of ten.", "structures": "The learned potential OrbMol-v2, with a cheap continuum and corrections from DFT, searched the number of bound waters, the donors, the protons' places, the shape and the conformation. The lowest forms were then relaxed in B3LYP-D4 by PySCF, in C-PCM water with SMD's radii, with def2-SVP on H to F, def2-TZVP on heavier atoms (less the main groups' f functions), and diffuse functions on N, chalcogens and halogens. They were ranked by their free energy in ωB97M-V, the main method, less 8 kJ/mol for each bound water, which is our estimate of its gain from outer waters. The lowest was given outer waters, as were any close second and any likely form with one or two more bound waters, which may last only among outer ones. The lowest of those was then taken, by that method and the potential's vibrations, or by DFT's own where those were in doubt. It's used in every method. The model with no outer waters uses the form from which that cluster was begun, which needn't be its own lowest. Except under its clusters, a species is described below as it is with no outer waters.", "outer_waters": "The learned potential searched about 250 arrangements of the outer waters on that form, and B3LYP-D4 relaxed the whole of the likeliest cluster in which the solute keeps its protons and ligands. Its vibrations are from one-sided differences of DFT's forces, less the potential's estimate of their anharmonic error. A solute X has the chemical potential of X(H₂O)₁₂, less that of (H₂O)₁₂ at a twelfth of the liquid's concentration. One minimum so stands for the liquid's many arrangements. Bound waters may come off as it relaxes, which leaves more than 12 outer ones, and those further ones are subtracted at water's own chemical potential. The solute's conformation isn't searched again among the waters, so it may keep an inner hydrogen bond that they would really open. A free ligand, or an ion with only water's ligands, usually has the mean of two or three independent searches. Any CCSD(T) value with outer waters is ωB97M-V's, plus what CCSD(T) changes in the reaction without them, in which each proton is for this counted as H₃O⁺ less H₂O. There is none if a species has another form among the waters.", "free_energies": "All methods share the terms for nuclear motion: a rigid rotor with B3LYP-D4's unscaled harmonic vibrations, from differences of its forces, with Grimme's free-rotor entropy for modes under about 100 cm⁻¹. Small imaginary wavenumbers, which waters' nearly free turns often give, count as real. The terms include the spin's multiplicity and the symmetry number, which for a complex and its clusters is that of its donors on the nearest ideal polyhedron, halved if it's chiral and its ligand isn't. A linear complex has the whole molecule's, if that is larger. Other forms, conformers and orbital degeneracy aren't counted. Solutes are at 1 mol/L, and water is the pure liquid.", "stand_ins": "So it searched again, with a closed-shell element standing in for the centre, for the outer waters of [Ti(H₂O)₆]³⁺, and for the outer waters of [Ti(NO₃)(H₂O)₅]²⁺. DFT relaxed both results with the real element, and the second was taken if it was clearly lower or a new form.", "energies": "Final energies are single points by PySCF, in the def2-TZVPD basis with density fitting, in SMD's continuum of water at 25 °C, with SMD18's radii for Br and I and at least 2 Å for each metal. Elements past Kr have def2's scalar-relativistic core potentials, and there is no other relativity, no spin–orbit coupling and no counterpoise correction. The second continuum is C-PCM, with 1.2 times the van der Waals radii (1.32 Å for H, and at least 2.4 Å for metals) and no surface tensions. The values in a vacuum are on the same structures. There most ions with two or more negative charges don't bind their last electrons, which only the basis holds in. Open shells are unrestricted. Several fillings of the centre's open shell were tried where its levels lie close.", "water": "With outer waters, a water molecule's chemical potential is the step from (H₂O)₁₂ to (H₂O)₁₃, by the means of about 16 searches of each. Without them, it's that of one molecule in the continuum, at 55.34 mol/L.", "properties": "Charges, spins and Wiberg's bond orders are of ωB97M-V's orbitals in SMD, in intrinsic atomic orbitals that are built on the free atoms' Hartree–Fock orbitals. The frontier levels are that calculation's too, where the lowest empty one is often a diffuse state, and the dipole is about the centre of mass.", "tests": "Of 464 species that were searched again with twice the starts, 13 came out over 14 kJ/mol lower with outer waters, which is 2.5 powers of ten in a constant, and 13 as much higher. The largest fall was 25 kJ/mol. Of 925 searches of outer waters on ions that had several, 1 ended over 25 kJ/mol above their middle one, or the lower of two. Such a stray is left out, but wouldn't be noticed in a complex with a ligand, which nearly always has only one. In 189 reactions with no outer waters, ωB97M-V/def2-QZVPPD was 2.9 kJ/mol from the main method on average (4.2% of their free energies' mean size). In 189 reactions with no outer waters, ωB97M-V by Psi4 was 0.9 kJ/mol from the main method on average (1.3% of their free energies' mean size).", "runs": "The runs below include those on rival forms, whose warnings needn't apply to the forms that are used."}, "results": [{"model": "with 12 outer waters", "equation": "[Ti(H₂O)₆]³⁺ + NO₃⁻ ⇌ [Ti(NO₃)(H₂O)₅]²⁺ + H₂O", "known_error": "Against 553 binding constants that were measured, or follow from measured constants, ωB97M-V's values with 12 outer waters were 2.5 powers of ten off on average (50% of their mean size), with a mean error of +1.8. The other methods' average misses were: PBE0-D3(BJ) 3.3, r²SCAN-D4 2.9, CCSD(T) 2.5 (on 131). Between like-charged cases that differ only in the ion or the ligand, the 2741 changes were off by 67% of their measured mean size, and 92% of the 1754 of a power of ten or more had the right sign. Within one oxidation state, the 2708 changes were off by 67% of their measured mean size, and 92% of the 1736 of a power of ten or more had the right sign. The check of ωB97M-V, whose marks were 2 powers of ten, 50% and 85%, was missed. For the 270 with a ligand that we class, like this one, as binding by one donor, the mean error was +0.3, with a standard deviation of 1.9. For the 51 with this case's charges, the mean error was +0.3, with a standard deviation of 2.1. For the 27 with this ligand, the mean error was +0.6, with a standard deviation of 1.5. Too few have this ion to give an error for those.", "scatter": "Independent searches of one solute's outer waters scatter by about 6 kJ/mol, which here is a standard deviation of about 1.4 in the value.", "log₁₀ K of binding": {"ωB97M-V": 1.2, "PBE0-D3(BJ)": 0.0, "r²SCAN-D4": 3.1}, "agreement": "The 3 methods agree in sign, and span 3.1, or 258% of ωB97M-V's value. They share the structures and the model of the water, whose errors aren't in that spread."}, {"model": "with no outer waters", "equation": "[Ti(H₂O)₆]³⁺ + NO₃⁻ ⇌ [Ti(NO₃)(H₂O)₅]²⁺ + H₂O", "known_error": "Against 553 binding constants that were measured, or follow from measured constants, ωB97M-V's values with no outer waters were 9.3 powers of ten off on average (185% of their mean size), with a mean error of +9.3. The other methods' average misses were: PBE0-D3(BJ) 10.0, r²SCAN-D4 10.1, LC-ωPBE-D3(BJ) 10.4, CCSD(T) 9.1 (on 188). Between like-charged cases that differ only in the ion or the ligand, the 2741 changes were off by 121% of their measured mean size, and 93% of the 1754 of a power of ten or more had the right sign. Within one oxidation state, the 2708 changes were off by 120% of their measured mean size, and 93% of the 1736 of a power of ten or more had the right sign. The check of ωB97M-V, whose marks were 2 powers of ten, 50% and 85%, was missed. For the 270 with a ligand that we class, like this one, as binding by one donor, the mean error was +6.9, with a standard deviation of 5.1. For the 51 with this case's charges, the mean error was +10.5, with a standard deviation of 5.4. For the 27 with this ligand, the mean error was +2.0, with a standard deviation of 1.7. Too few have this ion to give an error for those.", "log₁₀ K of binding": {"ωB97M-V": 5.6, "PBE0-D3(BJ)": 5.3, "r²SCAN-D4": 8.2, "LC-ωPBE-D3(BJ)": 4.6}, "agreement": "The 4 methods agree in sign, and span 3.6, or 64% of ωB97M-V's value. They share the structures and the model of the water, whose errors aren't in that spread.", "in_another_continuum": {"ωB97M-V in C-PCM": 11.4}}], "free_energy's_parts_kJ_per_mol": {"ωB97M-V energy in a vacuum": -1229.7, "ωB97M-V SMD solvation": 1176.0, "B3LYP-D4 nuclear motion, with spin and symmetry": 21.8, "total with no outer waters": -31.9, "ωB97M-V change to the model with outer waters": 24.8, "total with 12 outer waters": -7.1}, "species": [{"species": "[Ti(H₂O)₆]³⁺", "spin": "doublet", "spins_tried": ["doublet"], "ωB97M-V_⟨S²⟩": 0.751, "coordination_number": 6, "shape": "octahedral", "bonds_to_the_centre": [{"donor": "H₂O", "B3LYP-D4_lengths_Å": [2.049, 2.05, 2.05, 2.051, 2.058, 2.061], "ωB97M-V_bond_orders": [0.42, 0.42, 0.42, 0.42, 0.42, 0.42]}], "ωB97M-V_charges_e": {"Ti": 1.53, "H₂O, on average": 0.25}, "ωB97M-V_spin_on_the_centre": 0.99, "most_positive_proton": {"on": "O", "ωB97M-V_charge_e": 0.458, "B3LYP-D4_bond_length_Å": 0.973}, "ωB97M-V_levels_eV": {"highest filled": -10.042, "lowest empty": -0.329}, "ωB97M-V_dipole_D": 1.3, "ωB97M-V_SMD_solvation_energy_kJ_per_mol": -1933.4, "B3LYP-D4_zero_point_energy_kJ_per_mol": 383.9, "symmetry_number": 24, "searched": {"relaxations by the learned potential": 396, "constitutions ranked by DFT": 10, "forms that DFT began to relax": 12}, "other_forms": [{"form": "[Ti(H₂O)₇]³⁺", "spin": "doublet", "shape": "capped trigonal prismatic", "donors": {"H₂O": 7}, "free_energy_above_it_with_no_outer_waters_kJ_per_mol": {"ωB97M-V": 19.2, "PBE0-D3(BJ)": 24.2, "r²SCAN-D4": 16.5, "LC-ωPBE-D3(BJ)": 26.6}}], "forms_compared_with_outer_waters": {"about": "Each is from its own search, and as DFT left it. Their free energies are by ωB97M-V and the learned potential's vibrations, and are unsure by about 10 kJ/mol. ", "forms": [{"form": "[Ti(H₂O)₆]³⁺", "spin": "doublet", "shape": "octahedral", "donors": {"H₂O": 6}, "free_energy_kJ_per_mol": 0}, {"form": "[Ti(H₂O)₇]³⁺", "spin": "doublet", "shape": "capped trigonal prismatic", "donors": {"H₂O": 7}, "free_energy_kJ_per_mol": 13}]}, "its_clusters_with_outer_waters": [{"hydrogen_bonds_given_to_the_outer_waters": 11, "hydrogen_bonds_taken_from_them": 0, "ωB97M-V_charge_on_them_e": 0.97, "B3LYP-D4_bonds_to_the_centre_Å": {"H₂O": [2.027, 2.053, 2.065, 2.067, 2.072, 2.082]}, "ωB97M-V_chemical_potential_less_that_with_no_outer_waters_kJ_per_mol": -77.7}, {"hydrogen_bonds_given_to_the_outer_waters": 12, "hydrogen_bonds_taken_from_them": 2, "ωB97M-V_charge_on_them_e": 0.96, "B3LYP-D4_bonds_to_the_centre_Å": {"H₂O": [2.046, 2.059, 2.069, 2.07, 2.08, 2.103]}, "ωB97M-V_chemical_potential_less_that_with_no_outer_waters_kJ_per_mol": -73.4}]}, {"species": "NO₃⁻", "spin": "singlet", "ωB97M-V_most_negative_donor's_charge_e": -0.6, "ωB97M-V_levels_eV": {"highest filled": -9.76, "lowest empty": 1.329}, "ωB97M-V_dipole_D": 0.0, "ωB97M-V_SMD_solvation_energy_kJ_per_mol": -255.6, "B3LYP-D4_zero_point_energy_kJ_per_mol": 36.6, "symmetry_number": 6, "searched": {"relaxations by the learned potential": 132, "constitutions ranked by DFT": 1, "forms that DFT began to relax": 1}, "its_clusters_with_outer_waters": [{"hydrogen_bonds_given_to_the_outer_waters": 0, "hydrogen_bonds_taken_from_them": 5, "ωB97M-V_charge_on_them_e": -0.22, "ωB97M-V_chemical_potential_less_that_with_no_outer_waters_kJ_per_mol": 8.0}, {"hydrogen_bonds_given_to_the_outer_waters": 0, "hydrogen_bonds_taken_from_them": 5, "ωB97M-V_charge_on_them_e": -0.22, "ωB97M-V_chemical_potential_less_that_with_no_outer_waters_kJ_per_mol": 6.3}, {"hydrogen_bonds_given_to_the_outer_waters": 0, "hydrogen_bonds_taken_from_them": 6, "ωB97M-V_charge_on_them_e": -0.24, "ωB97M-V_chemical_potential_less_that_with_no_outer_waters_kJ_per_mol": 8.5}]}, {"species": "[Ti(NO₃)(H₂O)₅]²⁺", "spin": "doublet", "spins_tried": ["doublet"], "ωB97M-V_⟨S²⟩": 0.752, "coordination_number": 7, "shape": "pentagonal bipyramidal", "opposite_each_other": ["H₂O and H₂O", "H₂O and H₂O", "H₂O and O of NO₃"], "bonds_to_the_centre": [{"donor": "O of NO₃", "B3LYP-D4_lengths_Å": [2.172, 2.175], "ωB97M-V_bond_orders": [0.34, 0.34]}, {"donor": "H₂O", "B3LYP-D4_lengths_Å": [2.07, 2.076, 2.098, 2.104, 2.123], "ωB97M-V_bond_orders": [0.4, 0.39, 0.39, 0.39, 0.35]}], "ωB97M-V_charges_e": {"Ti": 1.47, "NO₃": -0.57, "H₂O, on average": 0.22}, "ωB97M-V_spin_on_the_centre": 0.99, "most_positive_proton": {"on": "O", "ωB97M-V_charge_e": 0.45, "B3LYP-D4_bond_length_Å": 0.972}, "ωB97M-V_levels_eV": {"highest filled": -9.592, "lowest empty": -0.013}, "ωB97M-V_dipole_D": 18.38, "ωB97M-V_SMD_solvation_energy_kJ_per_mol": -982.3, "B3LYP-D4_zero_point_energy_kJ_per_mol": 369.1, "symmetry_number": 2, "searched": {"relaxations by the learned potential": 176, "constitutions ranked by DFT": 13, "forms that DFT began to relax": 9}, "other_forms": [{"form": "[Ti(NO₃)(H₂O)₆]²⁺", "spin": "doublet", "shape": "square antiprismatic", "donors": {"O of NO₃": 2, "H₂O": 6}, "free_energy_above_it_with_no_outer_waters_kJ_per_mol": {"ωB97M-V": 20.8, "PBE0-D3(BJ)": 27.7, "r²SCAN-D4": 21.2, "LC-ωPBE-D3(BJ)": 28.9}}, {"form": "[Ti(NO₃)(H₂O)₇]²⁺", "spin": "doublet", "shape": "square antiprismatic", "donors": {"O of NO₃": 1, "H₂O": 7}, "free_energy_above_it_with_no_outer_waters_kJ_per_mol": {"ωB97M-V": 40.2, "PBE0-D3(BJ)": 49.2, "r²SCAN-D4": 43.7, "LC-ωPBE-D3(BJ)": 52.1}}], "B3LYP-D4_harmonic_wavenumbers_cm⁻¹": "66 86 102 112 129 147 153 162 167 173 190 204 213 221 226 236 247 250 265 281 314 325 338 370 395 426 434 438 587 614 634 643 671 718 776 811 1097 1293 1561 1581 1583 1585 1586 1598 3727 3728 3729 3732 3736 3804 3808 3810 3810 3813", "B3LYP-D4_atoms_Å": "Ti 0.000 0.000 0.000; O 2.016 0.816 0.037; N 2.577 -0.284 -0.271; O 1.738 -1.229 -0.434; O 3.769 -0.419 -0.394; O -0.726 -1.930 -0.420; O -0.181 0.488 -2.010; O -2.085 0.255 0.307; O 0.155 -0.487 2.005; O -0.190 2.032 0.488; H -0.184 -2.571 -0.911; H -1.649 -2.063 -0.693; H -1.032 0.481 -2.480; H 0.516 0.306 -2.662; H -2.516 -0.196 1.053; H -2.696 0.199 -0.447; H -0.604 -0.751 2.553; H 0.956 -0.859 2.410; H -1.072 2.437 0.443; H 0.459 2.699 0.205", "forms_compared_with_outer_waters": {"about": "Each is from its own search, and as DFT left it. Their free energies are by ωB97M-V and the learned potential's vibrations, and are unsure by about 10 kJ/mol. ", "forms": [{"form": "[Ti(NO₃)(H₂O)₅]²⁺", "spin": "doublet", "shape": "pentagonal bipyramidal", "donors": {"O of NO₃": 2, "H₂O": 5}, "free_energy_kJ_per_mol": 0}, {"form": "[Ti(NO₃)(H₂O)₇]²⁺", "spin": "doublet", "shape": "square antiprismatic", "donors": {"O of NO₃": 1, "H₂O": 7}, "free_energy_kJ_per_mol": 33}]}, "its_clusters_with_outer_waters": [{"hydrogen_bonds_given_to_the_outer_waters": 9, "hydrogen_bonds_taken_from_them": 2, "ωB97M-V_charge_on_them_e": 0.72, "B3LYP-D4_bonds_to_the_centre_Å": {"O of NO₃": [2.226, 2.231], "H₂O": [2.054, 2.055, 2.089, 2.091, 2.134]}, "ωB97M-V_chemical_potential_less_that_with_no_outer_waters_kJ_per_mol": -52.2}], "the_first_cluster's_B3LYP-D4_atoms_Å": "Ti 0.000 0.000 0.000; O 1.900 0.925 0.715; N 2.603 -0.118 0.538; O 1.941 -1.089 0.062; O 3.785 -0.178 0.800; O -0.415 -2.022 -0.333; O 0.374 0.104 -2.098; O -2.074 0.109 -0.227; O -0.411 -0.282 1.993; O -0.260 2.036 -0.100; H 0.328 -2.623 -0.499; H -1.173 -2.312 -0.938; H -0.230 0.725 -2.588; H 0.312 -0.765 -2.600; H -2.581 -0.402 0.454; H -2.516 -0.016 -1.107; H -1.247 -0.750 2.213; H 0.277 -0.427 2.713; H -1.088 2.410 -0.495; H 0.502 2.623 -0.398; O -2.350 -2.811 -1.877; H -2.961 -3.140 -1.180; H -2.748 -1.983 -2.224; O 1.491 -0.536 3.773; H 1.894 0.368 3.754; H 1.198 -0.672 4.687; O 2.554 1.958 3.329; H 2.369 1.882 2.374; H 1.989 2.684 3.635; O -2.968 -1.358 1.833; H -3.253 -2.213 1.430; H -3.701 -1.073 2.399; O -1.366 1.674 -3.424; H -1.731 2.333 -2.787; H -1.076 2.177 -4.200; O -2.376 3.167 -1.358; H -3.272 2.897 -1.101; H -2.383 4.138 -1.341; O -3.160 -0.273 -2.670; H -4.079 0.003 -2.801; H -2.607 0.373 -3.164; O 0.083 -2.097 -3.548; H -0.360 -1.696 -4.335; H -0.615 -2.617 -3.114; O 1.766 3.489 -0.957; H 2.232 2.811 -1.511; H 1.489 4.181 -1.577; O -1.214 -0.806 -5.603; H -1.444 0.049 -5.205; H -0.666 -0.581 -6.371; O -3.744 -3.607 0.411; H -3.420 -4.462 0.737; H -4.709 -3.706 0.370; O 2.851 1.375 -2.298; H 2.019 0.850 -2.316; H 3.103 1.487 -3.227"}], "run_times": ["a search by a learned potential (OrbMol-v2, with a cheap continuum), with single points by B3LYP-D4 in C-PCM water in PySCF, 4 runs (3 to 22 atoms): 18 to 247 s each on 8 vCPUs (AMD EPYC).", "relaxation of the likeliest forms by B3LYP-D4 in C-PCM water, in PySCF, 2 runs (22 atoms): 957 to 1,148 s each on 8 vCPUs (AMD EPYC, Intel Xeon).", "a search by a learned potential (OrbMol-v2, with a cheap continuum), with single points and forces by B3LYP-D4 in C-PCM water in PySCF, 2 runs (22 to 26 atoms): 231 to 851 s each on 8 vCPUs (AMD EPYC).", "relaxation of the likeliest forms by B3LYP-D4 in C-PCM water, in PySCF, 2 runs (3 to 4 atoms): 17 to 21 s each on 4 vCPUs (AMD EPYC).", "vibrations by B3LYP-D4 in C-PCM water, in PySCF, 2 runs (3 to 4 atoms): 5 to 14 s each on 4 vCPUs (AMD EPYC, Intel Xeon).", "def2-TZVPD single points in PySCF, in four functionals in SMD water, and in ωB97M-V also in C-PCM and a vacuum, 10 runs (3 to 26 atoms): 11 to 1,790 s each on 4 vCPUs (AMD EPYC, Intel Xeon).", "vibrations by B3LYP-D4 in C-PCM water, in PySCF, 5 runs (19 to 26 atoms): 413 to 1,246 s each on 16 vCPUs (AMD EPYC).", "a search of outer waters by a learned potential (OrbMol-v2, with a cheap continuum), 9 runs (40 to 62 atoms): 620 to 1,915 s each on 32 vCPUs (AMD EPYC).", "relaxation with outer waters by B3LYP-D4 in C-PCM water, in PySCF, 11 runs (40 to 58 atoms): 320 to 2,531 s each on 16 vCPUs (AMD EPYC, Intel Xeon).", "a search of outer waters by a learned potential (OrbMol-v2, with a cheap continuum), with a closed-shell stand-in for the centre, 6 runs (55 to 62 atoms): 991 to 1,954 s each on 32 vCPUs (AMD EPYC, Intel Xeon).", "def2-TZVPD single points in PySCF, in three functionals in SMD water, 2 runs (55 atoms): 1,818 to 2,302 s each on 16 vCPUs (AMD EPYC, Intel Xeon).", "def2-TZVPD single points in PySCF, in three functionals in SMD water, 4 runs (56 to 62 atoms): 938 to 1,449 s each on 32 vCPUs (AMD EPYC, Intel Xeon).", "vibrations with outer waters by B3LYP-D4 in C-PCM water, in PySCF, 13 runs (40 to 56 atoms): 1,091 to 3,290 s each on 32 vCPUs (AMD EPYC, Intel Xeon).", "def2-TZVPD single points in PySCF, in three functionals in SMD water, 3 runs (40 atoms): 1,095 to 1,129 s each on 8 vCPUs (Intel Xeon).", "relaxation of the likeliest forms by B3LYP-D4 in C-PCM water, in PySCF (26 atoms): 1,403 s on 16 vCPUs (AMD EPYC).", "relaxation with outer waters by B3LYP-D4 in C-PCM water, in PySCF, 4 runs (56 to 62 atoms): 1,724 to 7,164 s each on 32 vCPUs (AMD EPYC, Intel Xeon)."]}